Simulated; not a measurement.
{"layers_of": "CO", "formula": "CO", "series": "Only the coverage changes.", "face": "CoSi₂(110)", "about": "Part of a network of reactions for the thermal atomic layer deposition of CoSi2 on itself. The slab was cut from the crystal at rev-vdW-DF2's lattice (a = 5.349 Å), and is 7.6 Å thick, with its lowest 60% of atoms held and Co and Si outermost. In rev-vdW-DF2 its surface energy is 16% above that of the lowest face that was tried, (111), at chemical potentials midway between those of the film's equilibria with its two neighbouring solids. In rev-vdW-DF2's tests of this slab with Cl, CO and an adatom, a finer k-mesh than the energies' moved an energy of adsorption by up to 0.03 eV (1.8%), a wider cell (where the site was the same) by 0.02 eV (1.3%), and more held layers by 0.03 eV (1.8%), where the percentages are of those energies' mean size.", "method": "Plane-wave PAW DFT in our DFT code. rev-vdW-DF2 made the structures and vibrations, from starts that learned potentials proposed, and r²SCAN+rVV10, optB88-vdW and RPBE are single points on those structures. optB88-vdW is close kin to rev-vdW-DF2, so their agreement shows little. RPBE has no dispersion, so it binds large fragments too weakly, to the slab and to each other. A star marks what is adsorbed. Energies are electronic, with no zero-point energy unless they say so. PET-MAD ran with D3 dispersion. The slab is Co30Si60, with its lowest 54 atoms held, in a cell of 1.21 nm² by 25 Å, with a dipole correction. Its k-mesh is 2×2 shifted for structures and 3×3 shifted for energies, which are extrapolated from a Gaussian smearing of 0.2 eV. Each energy had a search for lower electronic states. rev-vdW-DF2's also tested for a magnet, and the other methods have spin only where it found one. Each layer is the lowest that was found with every copy whole and touching the slab, and with no atom of the slab over about 1.8 Å from its site. It has to repeat with the cell, so an order that doesn't fit is missed. Copies may not come within bonding distance, of about 1.25 single bonds, except by metal, Si or B atoms, or as bare P. Nothing here tests a layer against breaking up, or against a compound of the film.", "known_errors": ["Against 9 binding energies of H, O and small molecules on Ru, Rh and Ir, derived from measurements, the mean absolute error was 0.33 eV (29% of the mean size) in rev-vdW-DF2, 0.49 (43%) in r²SCAN+rVV10, 0.33 (29%) in optB88-vdW and 0.29 (25%) in RPBE. In rev-vdW-DF2, all of them were too strong. RPBE's error is mostly that of NH₃ and two alkanes, which it binds too weakly or not at all. In rev-vdW-DF2, 7 differences between them of over 0.2 eV (0.61 on average) were 25% off, and 100% had the right sign. So rev-vdW-DF2 missed our pass mark (0.2 eV and 25%, with differences under 50% off and 85% right in sign). Trends between faces are barely tested. No measured case had a halogen, a precursor or a large ligand, or was on Mo or a compound.", "Against the 7 densest layers seen in vacuum on Ru and Rh, the mean absolute error was 0.10 of a layer (17% of the mean size) in rev-vdW-DF2, 0.14 (23%) in r²SCAN+rVV10, 0.10 (17%) in optB88-vdW and 0.08 (14%) in RPBE. Ours end where one more molecule binds by under 30 kT, partly at assumed temperatures, and Cl's and Br's were 56% and 31% too dense in rev-vdW-DF2, though slow sticking may limit the measured ones. Against 2 measured falls of binding with coverage on Ru, the mean absolute error was 0.18 eV (41% of the mean size) in rev-vdW-DF2, 0.15 (34%) in r²SCAN+rVV10, 0.18 (40%) in optB88-vdW and 0.07 (16%) in RPBE. So rev-vdW-DF2 met our pass mark (20% in the layers, and 0.2 eV and 50% in the falls). No measured case was of a large ligand, or on Mo or a compound.", "For 42 random fragments and faces, a search twice as long from another seed differed by 0.010 eV a copy on average over 216 counts (4% of their mean change with coverage), and 0.24 at worst, where no atom of the slab had moved by over 0.8 Å. Where one had, it was 0.037 eV a copy on average over 69 counts (11% of their mean change with coverage), and 0.23 at worst.", "In 54 random cases with no spin in the narrower cells, VASP's r²SCAN+rVV10 gave the changes in a copy's mean energy with coverage within 0.011 eV of this program's on average (2.4% of their mean size), and 0.05 eV at worst."], "search": "At each count the learned potential PET-MAD began 64 to 96 relaxations, of ordered and random arrangements and of changes to the lowest. Another learned potential also ranked the lowest, with short anneals. DFT relaxed up to 4 of each count, and a lower one may exist.", "reaction": "CO(g) → CO*", "how_to_read": "A further copy's energy is the mean for those added since the row before. Structures have z from the clean slab's highest atom. Only the last listed copy vibrates, with everything else still, and it needn't be a typical one.", "clean_face_in_rev-vdW-DF2": {"sides_Å": [[11.35, 0.0], [-3.78, 10.7]], "repeats_of_its_smallest_cell": 6, "work_function_eV": 5.09, "highest_atoms_Å": "Co 0.63 6.24 -1.92; Co 5.67 8.02 -1.92; Co 1.89 2.67 -1.93; Co 6.94 4.46 -1.93; Co -0.63 9.81 -1.93; Co 8.20 0.89 -1.92; Si 1.27 8.47 -1.87; Si 6.31 10.26 -1.87; Si 2.53 4.91 -1.87; Si 7.57 6.69 -1.87; Si 3.79 1.34 -1.87; Si 8.84 3.12 -1.87; Si -1.27 7.58 -1.87; Si 3.77 9.36 -1.87; Si -0.01 4.01 -1.87; Si 5.03 5.79 -1.87; Si 1.25 0.44 -1.87; Si 6.29 2.23 -1.87; Co -2.52 7.13 0.00; Co 2.52 8.92 0.00; Co -1.26 3.57 0.00; Co 3.78 5.35 0.00; Co 0.00 0.00 0.00; Co 5.04 1.78 0.00; Si -0.63 5.80 -0.04; Si 4.41 7.58 -0.04; Si 0.64 2.23 -0.03; Si 5.68 4.01 -0.04; Si -1.88 9.37 -0.03; Si 6.94 0.45 -0.04; Si 1.89 6.68 -0.04; Si 6.93 8.47 -0.04; Si 3.15 3.12 -0.03; Si 8.19 4.90 -0.03; Si 0.62 10.25 -0.03; Si 9.45 1.33 -0.04"}, "layers": [{"copies": 1, "per_nm²": 0.8, "each_further_copy_eV": {"rev-vdW-DF2": -1.72, "r²SCAN+rVV10": -1.85, "optB88-vdW": -1.71, "RPBE": -1.39, "range": "0.46 eV, 28% of their mean size (0.14 eV without RPBE)", "signs": "agree"}, "in_rev-vdW-DF2": {"copies_by_their_bonds": {"C to 1 Co": 1}, "bonds_to_the_slab_Å": {"C–Co": "1.77"}, "mean_bader_charge_e": -0.22, "work_function_eV": 5.25, "largest_move_of_a_slab_atom_Å": 0.17, "the_last_copy's_wavenumbers_cm-1": "51 63 415 419 442 1990", "structure_Å": "C 1.28 12.49 1.94; O 1.29 12.49 3.10"}}, {"copies": 4, "per_nm²": 3.3, "each_further_copy_eV": {"rev-vdW-DF2": -1.78, "r²SCAN+rVV10": -1.93, "optB88-vdW": -1.76, "RPBE": -1.42, "range": "0.51 eV, 30% of their mean size (0.17 eV without RPBE)", "signs": "agree"}, "mean_of_all_copies_eV": {"rev-vdW-DF2": -1.76, "r²SCAN+rVV10": -1.91, "optB88-vdW": -1.74, "RPBE": -1.41}, "in_rev-vdW-DF2": {"copies_by_their_bonds": {"C to 1 Co": 4}, "bonds_to_the_slab_Å": {"C–Co": "1.76 to 1.77"}, "to_the_nearest_other_copy_Å": "3.77 to 5.40", "mean_bader_charge_e": -0.21, "work_function_eV": 5.62, "largest_move_of_a_slab_atom_Å": 0.17, "the_last_copy's_wavenumbers_cm-1": "52 64 416 421 439 1994", "structure_Å": "C 8.85 7.14 1.91; O 8.88 7.15 3.07; C -0.07 -0.02 1.92; O -0.11 -0.04 3.08; C -1.20 3.58 1.93; O -1.17 3.59 3.08; C 5.05 1.79 1.94; O 5.06 1.79 3.09"}}, {"copies": 6, "per_nm²": 4.9, "each_further_copy_eV": {"rev-vdW-DF2": -1.85, "r²SCAN+rVV10": -2.04, "optB88-vdW": -1.82, "RPBE": -1.47, "range": "0.57 eV, 32% of their mean size (0.22 eV without RPBE)", "signs": "agree"}, "mean_of_all_copies_eV": {"rev-vdW-DF2": -1.79, "r²SCAN+rVV10": -1.95, "optB88-vdW": -1.77, "RPBE": -1.43}, "in_rev-vdW-DF2": {"copies_by_their_bonds": {"C to 1 Co": 6}, "bonds_to_the_slab_Å": {"C–Co": "1.76"}, "to_the_nearest_other_copy_Å": "3.78", "mean_bader_charge_e": -0.21, "work_function_eV": 5.82, "largest_move_of_a_slab_atom_Å": 0.16, "the_last_copy's_wavenumbers_cm-1": "50 64 420 422 445 1994", "structure_Å": "C 5.04 1.78 1.92; O 5.03 1.78 3.07; C 3.78 5.35 1.92; O 3.77 5.35 3.07; C -1.26 3.57 1.92; O -1.26 3.57 3.07; C -2.52 7.13 1.92; O -2.52 7.13 3.07; C 0.00 0.00 1.92; O 0.00 0.00 3.07; C 2.54 8.92 1.92; O 2.55 8.93 3.07"}}, {"copies": 7, "per_nm²": 5.8, "each_further_copy_eV": {"rev-vdW-DF2": -0.93, "r²SCAN+rVV10": -1.08, "optB88-vdW": -0.88, "RPBE": -0.39, "range": "0.69 eV, 84% of their mean size (0.20 eV without RPBE)", "signs": "agree"}, "mean_of_all_copies_eV": {"rev-vdW-DF2": -1.67, "r²SCAN+rVV10": -1.83, "optB88-vdW": -1.64, "RPBE": -1.28}, "in_rev-vdW-DF2": {"copies_by_their_bonds": {"C to 1 Co": 6, "C to 2 Si": 1}, "bonds_to_the_slab_Å": {"C–Co": "1.76 to 1.77", "C–Si": "2.01"}, "to_the_nearest_other_copy_Å": "3.34 to 3.74", "mean_bader_charge_e": -0.3, "work_function_eV": 5.94, "largest_move_of_a_slab_atom_Å": 0.16, "the_last_copy_is_bonded": "C to 2 Si", "the_last_copy's_wavenumbers_cm-1": "83 188 307 375 396 1726", "structure_Å": "C -1.26 3.61 1.90; O -1.27 3.61 3.06; C 2.51 8.87 1.90; O 2.52 8.87 3.06; C 8.86 7.14 1.92; O 8.87 7.15 3.07; C 3.76 5.34 1.92; O 3.75 5.34 3.07; C 0.04 -0.03 1.90; O 0.04 -0.03 3.06; C 5.01 1.82 1.90; O 5.02 1.82 3.06; C 8.20 0.89 1.41; O 8.20 0.89 2.60"}}, {"copies": 8, "per_nm²": 6.6, "each_further_copy_eV": {"rev-vdW-DF2": -1.01, "r²SCAN+rVV10": -1.15, "optB88-vdW": -0.97, "RPBE": -0.45, "range": "0.70 eV, 78% of their mean size (0.18 eV without RPBE)", "signs": "agree"}, "mean_of_all_copies_eV": {"rev-vdW-DF2": -1.59, "r²SCAN+rVV10": -1.74, "optB88-vdW": -1.56, "RPBE": -1.18}, "in_rev-vdW-DF2": {"copies_by_their_bonds": {"C to 1 Co": 6, "C to 2 Si": 2}, "bonds_to_the_slab_Å": {"C–Co": "1.77", "C–Si": "2.00 to 2.01"}, "to_the_nearest_other_copy_Å": "3.35 to 3.36", "mean_bader_charge_e": -0.38, "work_function_eV": 6.08, "largest_move_of_a_slab_atom_Å": 0.16, "the_last_copy_is_bonded": "C to 2 Si", "the_last_copy's_wavenumbers_cm-1": "82 191 310 381 427 1722", "structure_Å": "C -1.18 3.59 1.89; O -1.19 3.59 3.04; C 2.52 8.86 1.90; O 2.54 8.86 3.05; C 8.83 7.19 1.90; O 8.81 7.19 3.05; C 3.74 5.38 1.90; O 3.75 5.39 3.05; C 0.04 -0.04 1.90; O 0.03 -0.04 3.05; C 4.97 1.76 1.89; O 4.98 1.76 3.04; C 8.19 0.90 1.39; O 8.19 0.90 2.58; C 6.93 4.45 1.39; O 6.94 4.45 2.58"}}, {"copies": 10, "per_nm²": 8.2, "each_further_copy_eV": {"rev-vdW-DF2": -0.92, "r²SCAN+rVV10": -1.08, "optB88-vdW": -0.88, "RPBE": -0.37, "range": "0.71 eV, 87% of their mean size (0.20 eV without RPBE)", "signs": "agree"}, "mean_of_all_copies_eV": {"rev-vdW-DF2": -1.45, "r²SCAN+rVV10": -1.61, "optB88-vdW": -1.42, "RPBE": -1.02}, "in_rev-vdW-DF2": {"copies_by_their_bonds": {"C to 1 Co": 6, "C to 2 Si": 4}, "bonds_to_the_slab_Å": {"C–Co": "1.77", "C–Si": "2.00 to 2.01"}, "to_the_nearest_other_copy_Å": "3.27 to 3.38", "mean_bader_charge_e": -0.48, "work_function_eV": 6.3, "largest_move_of_a_slab_atom_Å": 0.16, "the_last_copy_is_bonded": "C to 2 Si", "the_last_copy's_wavenumbers_cm-1": "88 187 312 370 374 1731", "structure_Å": "C 8.19 0.90 1.39; O 8.19 0.91 2.58; C 6.94 4.42 1.39; O 6.95 4.41 2.58; C 0.07 0.03 1.89; O 0.06 0.03 3.04; C -2.51 7.17 1.87; O -2.52 7.16 3.02; C 3.77 5.31 1.87; O 3.78 5.31 3.02; C 4.95 1.74 1.89; O 4.94 1.74 3.04; C 5.67 8.05 1.39; O 5.66 8.05 2.58; C 2.46 8.94 1.87; O 2.46 8.95 3.03; C 10.17 3.55 1.87; O 10.18 3.55 3.03; C 0.63 6.25 1.42; O 0.63 6.25 2.61"}}, {"copies": 12, "per_nm²": 9.9, "each_further_copy_eV": {"rev-vdW-DF2": -0.81, "r²SCAN+rVV10": -0.97, "optB88-vdW": -0.77, "RPBE": -0.22, "range": "0.75 eV, 108% of their mean size (0.20 eV without RPBE)", "signs": "agree"}, "mean_of_all_copies_eV": {"rev-vdW-DF2": -1.35, "r²SCAN+rVV10": -1.5, "optB88-vdW": -1.31, "RPBE": -0.88}, "in_rev-vdW-DF2": {"copies_by_their_bonds": {"C to 1 Co": 6, "C to 2 Si": 6}, "bonds_to_the_slab_Å": {"C–Co": "1.77", "C–Si": "2.00"}, "to_the_nearest_other_copy_Å": "3.30", "mean_bader_charge_e": -0.55, "work_function_eV": 6.52, "largest_move_of_a_slab_atom_Å": 0.08, "the_last_copy_is_bonded": "C to 2 Si", "the_last_copy's_wavenumbers_cm-1": "86 192 315 380 409 1724", "structure_Å": "C 2.52 8.92 1.85; O 2.52 8.92 3.00; C 3.78 5.35 1.85; O 3.78 5.35 3.00; C 0.00 0.00 1.85; O 0.00 0.00 3.00; C -2.52 7.13 1.85; O -2.52 7.13 3.00; C 8.20 0.89 1.39; O 8.20 0.89 2.58; C 6.93 4.46 1.39; O 6.94 4.46 2.58; C 0.63 6.24 1.39; O 0.63 6.24 2.58; C 5.04 1.78 1.85; O 5.04 1.78 3.00; C -1.26 3.57 1.85; O -1.26 3.57 3.00; C -0.63 9.81 1.39; O -0.63 9.81 2.58; C 1.89 2.68 1.39; O 1.89 2.68 2.57; C 5.67 8.02 1.39; O 5.67 8.02 2.57"}}, {"copies": 13, "per_nm²": 10.7, "each_further_copy_eV": {"rev-vdW-DF2": 0.4, "r²SCAN+rVV10": 0.21, "optB88-vdW": 0.47, "RPBE": 1.27, "range": "1.06 eV, 180% of their mean size (0.26 eV without RPBE)", "signs": "agree"}, "mean_of_all_copies_eV": {"rev-vdW-DF2": -1.21, "r²SCAN+rVV10": -1.37, "optB88-vdW": -1.17, "RPBE": -0.72}, "in_rev-vdW-DF2": {"copies_by_their_bonds": {"C to 1 Co": 6, "C to 2 Si": 5, "C to 1 Si": 1, "C to 1 Co and 1 Si": 1}, "bonds_to_the_slab_Å": {"C–Co": "1.77 to 1.93", "C–Si": "1.88 to 2.03"}, "to_the_nearest_other_copy_Å": "2.40 to 3.26", "mean_bader_charge_e": -0.53, "work_function_eV": 6.42, "largest_move_of_a_slab_atom_Å": 0.3, "the_last_copy_is_bonded": "C to 1 Co and 1 Si", "the_last_copy's_wavenumbers_cm-1": "121 268 363 413 456 1779", "structure_Å": "C 2.09 8.92 1.81; O 1.87 8.91 2.94; C 0.85 6.00 1.36; O 0.97 5.76 2.52; C 1.90 2.66 1.38; O 1.92 2.65 2.56; C -1.24 3.49 1.85; O -1.24 3.46 3.00; C 3.93 5.30 1.85; O 4.00 5.24 3.00; C 6.99 4.31 1.39; O 7.03 4.21 2.57; C 4.75 8.27 1.62; O 4.83 8.59 2.72; C 8.17 0.89 1.38; O 8.15 0.89 2.57; C -1.66 7.18 1.87; O -1.30 7.27 2.96; C -0.71 10.00 1.36; O -0.78 10.15 2.54; C -0.08 0.00 1.85; O -0.11 0.01 3.00; C 5.05 1.80 1.84; O 5.05 1.80 2.99; C 7.34 7.35 1.42; O 7.04 7.07 2.53"}}, {"copies": 14, "per_nm²": 11.5, "each_further_copy_eV": {"rev-vdW-DF2": 0.68, "r²SCAN+rVV10": 0.49, "optB88-vdW": 0.72, "RPBE": 1.55, "range": "1.06 eV, 123% of their mean size (0.23 eV without RPBE)", "signs": "agree"}, "mean_of_all_copies_eV": {"rev-vdW-DF2": -1.08, "r²SCAN+rVV10": -1.24, "optB88-vdW": -1.04, "RPBE": -0.56}, "in_rev-vdW-DF2": {"copies_by_their_bonds": {"C to 1 Co": 7, "C to 2 Si": 5, "C to 1 Si": 2}, "bonds_to_the_slab_Å": {"C–Co": "1.77", "C–Si": "1.88 to 2.04"}, "to_the_nearest_other_copy_Å": "2.30 to 3.09", "mean_bader_charge_e": -0.51, "work_function_eV": 6.29, "largest_move_of_a_slab_atom_Å": 0.45, "the_last_copy_is_bonded": "C to 1 Co", "the_last_copy's_wavenumbers_cm-1": "128 168 391 402 484 1958", "structure_Å": "C 0.84 6.03 1.33; O 0.97 5.80 2.49; C -0.55 9.98 1.36; O -0.54 10.15 2.54; C 10.17 3.83 1.82; O 10.18 4.05 2.95; C 6.98 4.05 1.33; O 7.13 3.67 2.45; C 2.25 8.61 1.79; O 2.12 8.43 2.92; C 0.31 -0.11 1.82; O 0.48 -0.23 2.96; C 1.84 2.75 1.37; O 1.80 2.79 2.56; C 5.43 8.41 1.33; O 5.29 8.84 2.43; C 3.96 5.39 1.84; O 4.04 5.40 2.98; C 9.30 1.25 1.81; O 9.43 1.30 2.96; C 4.71 1.96 1.78; O 4.55 2.12 2.91; C 7.01 0.47 1.80; O 6.85 0.42 2.94; C -1.59 7.38 1.87; O -1.15 7.50 2.93; C 7.56 6.73 1.69; O 7.00 6.53 2.68"}}, {"copies": 16, "per_nm²": 13.2, "mean_of_all_copies_eV": {"rev-vdW-DF2": -0.77, "r²SCAN+rVV10": -0.89, "optB88-vdW": -0.74, "RPBE": -0.2}, "in_rev-vdW-DF2": {"copies_by_their_bonds": {"C to 1 Co": 7, "C to 2 Si": 5, "C to 1 Co and 1 Si": 2, "C to 1 Si": 1, "C to 2 Co and 2 Si; O to 2 Si": 1}, "bonds_to_the_slab_Å": {"C–Co": "1.76 to 2.20", "C–Si": "1.83 to 2.04", "O–Si": "1.75 to 2.24"}, "to_the_nearest_other_copy_Å": "2.34 to 2.98", "mean_bader_charge_e": -0.63, "work_function_eV": 6.13, "largest_move_of_a_slab_atom_Å": 1.44, "the_last_copy_is_bonded": "C to 1 Co", "the_last_copy's_wavenumbers_cm-1": "150 185 409 471 495 1993", "structure_Å": "C 8.94 4.30 1.39; O 8.79 4.21 2.57; C 2.07 2.22 1.34; O 2.16 1.94 2.49; C 0.43 6.71 1.47; O 0.32 6.80 2.65; C 9.52 1.77 2.53; O 9.81 1.78 3.63; C 3.35 4.94 1.81; O 3.26 4.62 2.92; C -2.56 7.33 1.85; O -2.55 7.29 3.00; C 7.47 10.45 1.77; O 7.62 10.18 2.88; C 3.11 7.75 2.73; O 3.40 7.26 3.73; C 7.84 2.46 -1.10; O 7.93 2.09 0.31; C -0.86 9.83 1.34; O -0.92 9.82 2.53; C 6.28 4.93 1.51; O 6.20 4.95 2.70; C 5.24 1.81 1.80; O 5.45 1.97 2.92; C 3.64 10.19 1.55; O 4.42 10.51 2.40; C 5.78 7.92 1.40; O 5.87 7.88 2.59; C 1.61 9.54 2.88; O 1.44 9.89 3.95; C 0.04 3.99 1.82; O 0.40 4.05 2.91"}}], "denser_layers": "The search stopped once further copies bound over 3.5 eV more weakly than a lone one on PET-MAD. Beyond 13 in the cell further copies are unbound against CO(g) in every method, so those rows are forced packings. A real layer may saturate well before that, or take up more by rebuilding the face further.", "whether_the_methods_agree_on_further_copies": {"margin_eV": 0.05, "on_each_member's_sign": {"agree": 9, "disagree": 0}, "on_each_pair's_order": {"agree": 33, "disagree": 0, "too_close_to_tell": 3}}, "doubts": ["Some of these results are doubtful; see the notes after them."], "notes_on_the_results": {"doubts": ["With 16 in the cell, atoms of the slab move by up to 1.4 Å, which the listed structures don't show. So those energies include a lifting of atoms or a rebuilding of the face, which wasn't searched for itself. They can lie several eV a cell above the lowest, so no further copy's energy is listed between such a row and the next."]}, "run_times": ["a search for a fragment's layers with the learned potential PET-MAD (122 atoms): 3,274 s on 16 vCPUs (AMD EPYC).", "anneals by molecular dynamics, and relaxations with a learned potential, and not DFT, 10 runs (92 to 122 atoms): 97 to 124 s each on one shared H100.", "relaxations with a learned potential, and not DFT, 10 runs (92 to 122 atoms): 1 to 3 s each on one shared H100.", "rev-vdW-DF2 relaxation of a slab in our DFT code, 40 runs (90 to 122 atoms): 25 to 491 s each on 16 vCPUs (AMD EPYC, Intel Xeon).", "rev-vdW-DF2 single point on a slab in our DFT code, with a search for lower electronic states, 12 runs (90 to 122 atoms): 59 to 1,199 s each on 16 vCPUs (AMD EPYC, Intel Xeon).", "r²SCAN+rVV10 single point on a slab in our DFT code, with a search for lower electronic states, 11 runs (90 to 122 atoms): 132 to 837 s each on 16 vCPUs (AMD EPYC, Intel Xeon).", "optB88-vdW single point on a slab in our DFT code, with a search for lower electronic states, 11 runs (90 to 122 atoms): 44 to 296 s each on 16 vCPUs (AMD EPYC, Intel Xeon).", "RPBE single point on a slab in our DFT code, with a search for lower electronic states, 11 runs (90 to 122 atoms): 34 to 196 s each on 16 vCPUs (AMD EPYC, Intel Xeon).", "rev-vdW-DF2 force constants of an adsorbate by finite differences in our DFT code, 10 runs (92 to 122 atoms): 152 to 894 s each on 16 vCPUs (AMD EPYC, Intel Xeon)."]}